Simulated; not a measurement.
{"material": "Na(110) on ZrSiO₄(100) (zircon structure)", "family": "metal films on ceramics with which they would react", "design": {"metal": "Na(110)", "substrate": "ZrSiO4(100)"}, "interface": "Na(110) on ZrSiO₄(100) (zircon structure)", "metal_structure": "bcc", "model": "A clean film on a clean face, at 0 K. It is strained to a common cell with at least six of its atoms to a layer, and never to a smaller one or a multiple of that, even where the two lattices match, so it usually meets the face at many different sites. The work of adhesion is the work to part them, or twice the metal's surface energy if that is less. The contact angle follows from it by the Young–Dupré equation.", "method": "r²SCAN+rVV10 with PAW at 450 eV, in the DFT code. The learned potential PET-MAD searched for the face's reconstruction and the film's placing, and DFT relaxed the lowest that it found, with the ceramic's lower half held and the film's outer layers rigid. There is no dipole correction. Each material's crystal and surface energy, and an insulator's band edges, were calculated once beforehand, and aren't among this design's timed runs.", "check_against_measurements": {"summary": "This method failed its check. On 45 pairs that would react, changes in the work of adhesion were 1.3 J/m² from those of liquid drops, mostly read at second hand, where 0.45 was allowed and predicting none gives 0.94. Under half of the large changes had the right sign. The drops' works were divided by 0.78, for temperature. A real drop lies on the products of its reaction, while this film lies on the unreacted crystal. The angle was not scored, and the height and any barrier are unchecked.", "properties": {}}, "known_limit": "The work to part is the strained film's, while the metal's surface energy is the unstrained one. The contact angle, the cap on the work of adhesion and any interface energy therefore mix the two, and may be biased where the strain changes the film's area by over 5%, as it does in this cell. The size of that bias wasn't calculated.", "caution": "Some of these results are doubtful; see the notes after them.", "work_of_adhesion_J_per_m2": 0.53, "work_to_part_J_per_m2": 0.69, "work_to_part_before_sides_relax_J_per_m2": 1.0, "work_to_part_by_PET_MAD_J_per_m2": 0.76, "given_back_as_sides_relax_J_per_m2": {"film": 0.08, "ceramic": 0.24}, "contact_angle_degrees": 0, "metal_surface_energy_J_per_m2": 0.26, "ceramic_surface_energy_mean_of_both_faces_J_per_m2": 1.28, "first_layer_above_highest_ceramic_atom_angstrom": 1.61, "first_layer_to_nearest_ceramic_atom": {"Na–O": {"least_angstrom": 2.29, "mean_angstrom": 2.43, "film_atoms": 6, "film_atoms_near_the_least": 5, "near_means_within_angstrom": 0.35}, "Na–Zr": {"least_angstrom": 3.34, "mean_angstrom": 3.47, "film_atoms": 6, "film_atoms_near_the_least": 6, "near_means_within_angstrom": 0.35}, "Na–Si": {"least_angstrom": 3.01, "mean_angstrom": 3.32, "film_atoms": 6, "film_atoms_near_the_least": 4, "near_means_within_angstrom": 0.35}}, "in_the_top_angstrom_of_a_cell_of_the_bare_face": "2 O", "area_angstrom2": 79.1, "film_principal_strains": [0.0465, 0.005], "angle_as_laid_between_film_shortest_in_plane_bond_and_face_shortest_repeat_degrees": 36.4, "k_mesh": [4, 2, 1], "electron_barrier_with_HSE06_edges_eV": 1.02, "ceramic_HSE06_gap_on_its_mesh_eV": 6.51, "barrier_range_over_the_middle_atoms_eV": 0.3, "barrier_definition": "The bulk's HSE06 conduction edge, lined up on the electrostatic potential at the slab's middle atoms, less the slab's r²SCAN+rVV10 Fermi level. The range is the span of those atoms' line-ups. That span is between single sites of a thin, relaxed slab, and isn't the mean's error. In 173 test designs the innermost atoms alone moved the mean by at most about 0.25 eV.", "bulk_HSE06_and_r2SCAN_edges_seconds_on_16_CPUs": 24, "structure_relaxed_by_PET_MAD": {"cell_angstrom": [[5.982, 0.0, 0.0], [0.0, 13.215, 0.0], [0.0, 0.0, 30.633]], "elements": ["O", "O", "O", "O", "Zr", "Zr", "Si", "Si", "O", "O", "O", "O", "Zr", "Zr", "Si", "Si", "O", "O", "O", "O", "O", "O", "O", "O", "O", "O", "O", "O", "Zr", "Zr", "Si", "Si", "O", "O", "O", "O", "Zr", "Zr", "Si", "Si", "O", "O", "O", "O", "O", "O", "O", "O", "O", "O", "O", "O", "Zr", "Zr", "Si", "Si", "O", "O", "O", "O", "Zr", "Zr", "Si", "Si", "O", "O", "O", "O", "O", "O", "O", "O", "Na", "Na", "Na", "Na", "Na", "Na", "Na", "Na", "Na", "Na", "Na", "Na", "Na", "Na", "Na", "Na", "Na", "Na", "Na", "Na", "Na", "Na", "Na", "Na"], "positions_angstrom": [[2.499, 1.65, 5.501], [2.499, 8.258, 5.501], [3.483, 4.954, 5.5], [3.483, 11.562, 5.5], [5.163, 4.954, 6.722], [5.163, 11.561, 6.722], [3.704, 1.65, 6.563], [3.704, 8.258, 6.563], [4.842, 2.841, 6.546], [4.842, 9.449, 6.546], [4.843, 0.46, 6.547], [4.843, 7.068, 6.547], [0.819, 1.65, 6.723], [0.819, 8.258, 6.723], [2.278, 4.953, 6.563], [2.278, 11.56, 6.563], [1.141, 6.144, 6.547], [1.141, 12.751, 6.547], [1.14, 3.763, 6.546], [1.14, 10.371, 6.546], [2.723, 1.651, 7.91], [2.723, 8.258, 7.91], [3.261, 4.954, 7.909], [3.261, 11.562, 7.909], [5.646, 4.955, 8.768], [5.646, 11.562, 8.768], [0.336, 1.653, 8.768], [0.336, 8.26, 8.768], [2.243, 1.652, 9.986], [2.243, 8.259, 9.986], [0.748, 4.956, 9.986], [0.748, 11.563, 9.986], [1.818, 6.174, 9.986], [1.818, 12.781, 9.986], [1.818, 3.737, 9.986], [1.818, 10.345, 9.986], [3.739, 4.956, 9.986], [3.739, 11.563, 9.986], [5.235, 1.652, 9.986], [5.235, 8.259, 9.986], [4.164, 2.87, 9.986], [4.164, 9.478, 9.986], [4.164, 0.434, 9.986], [4.164, 7.041, 9.986], [5.676, 4.949, 11.242], [5.679, 11.57, 11.237], [0.311, 1.66, 11.233], [0.296, 8.25, 11.247], [2.684, 1.67, 12.129], [2.683, 8.251, 12.136], [3.277, 4.953, 12.122], [3.298, 11.561, 12.104], [5.208, 4.94, 13.227], [5.22, 11.581, 13.239], [3.735, 1.652, 13.374], [3.707, 8.265, 13.405], [4.84, 2.867, 13.383], [4.815, 9.475, 13.44], [4.845, 0.447, 13.365], [4.813, 7.043, 13.459], [0.789, 1.644, 13.269], [0.761, 8.265, 13.28], [2.278, 4.977, 13.418], [2.284, 11.534, 13.379], [1.147, 6.159, 13.427], [1.186, 12.757, 13.469], [1.172, 3.761, 13.552], [1.159, 10.349, 13.388], [2.704, 1.62, 14.615], [2.644, 8.252, 14.624], [3.413, 4.948, 14.577], [3.388, 11.574, 14.561], [4.05, 6.618, 15.994], [7.324, 8.393, 16.578], [4.245, 10.119, 16.089], [7.845, 12.934, 15.952], [4.757, 14.493, 16.285], [8.06, 3.398, 15.982], [4.439, 3.818, 19.158], [7.36, 5.88, 19.159], [4.35, 8.204, 19.324], [7.355, 10.535, 19.308], [4.406, 12.544, 19.283], [7.429, 14.803, 19.263], [4.353, 5.991, 22.156], [7.345, 8.193, 22.156], [4.353, 10.396, 22.156], [7.345, 12.598, 22.156], [4.353, 14.8, 22.156], [7.345, 3.788, 22.156], [4.353, 3.788, 25.133], [7.345, 5.991, 25.133], [4.353, 8.193, 25.133], [7.345, 10.396, 25.133], [4.353, 12.598, 25.133], [7.345, 14.8, 25.133]]}, "structure_relaxed_by_DFT": {"cell_angstrom": [[5.982, 0.0, 0.0], [0.0, 13.215, 0.0], [0.0, 0.0, 30.633]], "elements": ["O", "O", "O", "O", "Zr", "Zr", "Si", "Si", "O", "O", "O", "O", "Zr", "Zr", "Si", "Si", "O", "O", "O", "O", "O", "O", "O", "O", "O", "O", "O", "O", "Zr", "Zr", "Si", "Si", "O", "O", "O", "O", "Zr", "Zr", "Si", "Si", "O", "O", "O", "O", "O", "O", "O", "O", "O", "O", "O", "O", "Zr", "Zr", "Si", "Si", "O", "O", "O", "O", "Zr", "Zr", "Si", "Si", "O", "O", "O", "O", "O", "O", "O", "O", "Na", "Na", "Na", "Na", "Na", "Na", "Na", "Na", "Na", "Na", "Na", "Na", "Na", "Na", "Na", "Na", "Na", "Na", "Na", "Na", "Na", "Na", "Na", "Na"], "positions_angstrom": [[2.499, 1.65, 5.501], [2.499, 8.258, 5.501], [3.483, 4.954, 5.5], [3.483, 11.562, 5.5], [5.163, 4.954, 6.722], [5.163, 11.561, 6.722], [3.704, 1.65, 6.563], [3.704, 8.258, 6.563], [4.842, 2.841, 6.546], [4.842, 9.449, 6.546], [4.843, 0.46, 6.547], [4.843, 7.068, 6.547], [0.819, 1.65, 6.723], [0.819, 8.258, 6.723], [2.278, 4.953, 6.563], [2.278, 11.56, 6.563], [1.141, 6.144, 6.547], [1.141, 12.751, 6.547], [1.14, 3.763, 6.546], [1.14, 10.371, 6.546], [2.723, 1.651, 7.91], [2.723, 8.258, 7.91], [3.261, 4.954, 7.909], [3.261, 11.562, 7.909], [5.646, 4.955, 8.768], [5.646, 11.562, 8.768], [0.336, 1.653, 8.768], [0.336, 8.26, 8.768], [2.243, 1.652, 9.986], [2.243, 8.259, 9.986], [0.748, 4.956, 9.986], [0.748, 11.563, 9.986], [1.818, 6.174, 9.986], [1.818, 12.781, 9.986], [1.818, 3.737, 9.986], [1.818, 10.345, 9.986], [3.739, 4.956, 9.986], [3.739, 11.563, 9.986], [5.235, 1.652, 9.986], [5.235, 8.259, 9.986], [4.164, 2.87, 9.986], [4.164, 9.478, 9.986], [4.164, 0.434, 9.986], [4.164, 7.041, 9.986], [5.66, 4.949, 11.204], [5.661, 11.568, 11.202], [0.329, 1.652, 11.197], [0.32, 8.255, 11.202], [2.693, 1.648, 12.081], [2.688, 8.248, 12.081], [3.296, 4.946, 12.06], [3.297, 11.56, 12.058], [5.211, 4.931, 13.254], [5.212, 11.563, 13.258], [3.743, 1.641, 13.332], [3.71, 8.253, 13.357], [4.838, 2.856, 13.308], [4.803, 9.47, 13.339], [4.838, 0.428, 13.3], [4.803, 7.032, 13.364], [0.801, 1.639, 13.281], [0.775, 8.25, 13.284], [2.278, 4.969, 13.336], [2.281, 11.528, 13.334], [1.161, 6.156, 13.309], [1.193, 12.753, 13.407], [1.19, 3.744, 13.415], [1.168, 10.338, 13.299], [2.704, 1.633, 14.572], [2.636, 8.241, 14.571], [3.384, 4.944, 14.518], [3.381, 11.551, 14.521], [4.026, 6.524, 16.042], [7.32, 8.338, 16.577], [4.153, 10.171, 16.179], [7.966, 12.978, 15.959], [4.814, 14.726, 16.366], [8.043, 3.469, 15.966], [4.432, 3.849, 19.092], [7.392, 5.88, 19.105], [4.356, 8.211, 19.25], [7.381, 10.588, 19.158], [4.406, 12.586, 19.185], [7.456, 14.818, 19.16], [4.359, 5.997, 22.127], [7.35, 8.2, 22.127], [4.359, 10.402, 22.127], [7.35, 12.605, 22.127], [4.359, 14.807, 22.127], [7.35, 3.795, 22.127], [4.359, 3.795, 25.104], [7.35, 5.997, 25.104], [4.359, 8.2, 25.104], [7.35, 10.402, 25.104], [4.359, 12.605, 25.104], [7.35, 14.807, 25.104]]}, "work_of_adhesion_is_capped": "The calculated work to part is larger than the metal's own work of cohesion, so the work of adhesion is the latter. The work to part is the interface's, and a margin of under about 0.1 J/m² doesn't settle which would break first.", "notes_on_the_results": {"warnings": ["The first layer's atoms have moved sideways against one another by 0.5 Å in rms, so that layer has turned or rearranged under the rest of the film, and the results are for that structure. In PET-MAD this placing takes 0.76 J/m² to part, against a median of 0.76 for all 16.", "By PET-MAD's energies of known phases, these two would react, by 0.19 eV an atom. This is their contact before any new phase has grown."]}, "run_times": ["search of a film's placings with PET-MAD (96 atoms): 94 s on 16 vCPUs (AMD EPYC).", "r²SCAN+rVV10 relaxation of a slab, 5 runs (24 to 96 atoms): 25 to 229 s each on 16 vCPUs (AMD EPYC, Intel Xeon).", "r²SCAN+rVV10 levels of a slab (96 atoms): 62 s on 16 vCPUs (Intel Xeon)."]}